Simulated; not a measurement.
{"formula": "ZrS2", "space_group": "Fd-3m", "property": "band gap under pressure", "method": {"name": "r²SCAN, from cells of slightly less and more volume with the shape and atoms relaxed, at 0 K", "program": "dft", "known_error": "In our tests of r²SCAN on nine mostly stiff crystals without moments, the gap's dE/d ln V was on average 1.0 eV from the measured one and its dE/dP 7 meV per GPa, though a soft crystal's error per GPa can be many times that."}, "values": {"gap_slope_with_pressure_meV_per_GPa": -57.4, "gap_slope_with_log_volume_eV": 2.51, "least_direct_gap_slope_with_log_volume_eV": 2.51, "hydrostatic_bulk_modulus_GPa": 43.8}, "measured": ["Measured on ZrS2 (P-3m1): bulk modulus 32.7 GPa (powder, synchrotron XRD without pressure medium)."], "structure": {"origin_choice": 2, "cell": {"a": 10.471}, "sites": [["Zr", "16c", 0, 0, 0], ["S", "32e", 0.2455, 0.2455, 0.2455]], "relaxed_in": "r²SCAN", "starting_structure": "a calculated one from the Alexandria database"}, "ground_state": {"method": "r²SCAN", "program": "dft", "energy_above_hull_meV_per_atom": 8, "band_gap_eV": 0.79, "magnetic_order": "none"}, "notes_on_the_results": {"notes": ["With 2% less and more volume (steps of 0.02 in ln V), and the shape and atoms relaxed, the pressure changes by +0.91 and −0.84 GPa, which is a bulk modulus of 43.8 GPa.", "The r²SCAN gap changes by −53 meV when squeezed and by +48 meV when stretched, so dE/d ln V is 2.51 eV and dE/dP is −57.4 meV per GPa.", "The gap stays direct, so the least direct gap has nearly the same slope.", "The remaining notes are on the crystal's structure and ground state.", "The crystal lies 8 meV per atom above another structure of this formula, one from the Materials Project in space group P-3m1.", "At its size, the gap in r²SCAN is typically 20 to 40% too narrow, by our tests, and can be under half the real one."]}, "run_times": {"this_property": ["r²SCAN relaxation in a fixed cell, 3 runs (12 atoms, 5×5×5 k-mesh, 2 steps): 11 to 14 s each on 4 vCPUs (Intel Xeon), summing to 37 s.", "r²SCAN single point with band energies, 3 runs (12 atoms, 5×5×5 k-mesh, bands at 8 k-points): 9 to 10 s each on 4 vCPUs (Intel Xeon), summing to 29 s.", "Together these used 4.4 vCPU-minutes."]}}